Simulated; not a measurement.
{"formula": "Rb2KMg2H7", "space_group": "I4/mmm", "property": "spin–orbit splittings at the band edges", "method": {"name": "r²SCAN with spin–orbit coupling", "program": "dft", "known_error": "In our tests on 11 semiconductors with no atom heavier than tellurium, r²SCAN's split-off energies were typically 5% under the measured ones (in Carrier and Wei, arXiv:cond-mat/0403409), while its gaps are usually too narrow, and its spin splittings have had only one test against measurement (Sakano et al., arXiv:1205.3005)."}, "notes": ["The bands, and so the gap, were made self-consistent with spin–orbit coupling, with no atom moved.", "The crystal has an inversion, which with time reversal keeps every level twofold, so no band's spins are split.", "Coordinates of k are in the reciprocal axes of the conventional cell.", "The remaining notes are on the crystal's structure and ground state.", "The gap in r²SCAN is typically 20 to 30% too narrow, by our tests."], "structure": {"cell": {"a": 4.082, "c": 22.132}, "sites": [["Rb", "4e", 0, 0, 0.1823], ["K", "2a", 0, 0, 0], ["Mg", "4e", 0, 0, 0.4105], ["H", "2b", 0, 0, 0.5], ["H", "4e", 0, 0, 0.3207], ["H", "8g", 0, 0.5, 0.089]], "relaxed_in": "r²SCAN", "starting_structure": "a calculated one from the Alexandria database"}, "values": {"r²SCAN_gap_without_the_coupling_eV": 3.94, "r²SCAN_gap_with_the_coupling_eV": 3.94, "valence_top_at": "zone-boundary point k = (0, 0, 1)", "conduction_bottom_at": "near k = (0.28, 0.28, 0.98)", "valence_spin_splitting_meV": 0, "valence_spin_splitting_coefficient_α_eV_Å": 0, "conduction_spin_splitting_meV": 0, "conduction_spin_splitting_coefficient_α_eV_Å": 0}, "ground_state": {"method": "r²SCAN", "program": "dft", "energy_above_hull_meV_per_atom": 2, "magnetic_order": "none"}, "notes_on_the_results": {"notes": ["Without the coupling, neither edge is a threefold level that lies clear of the other bands, so no split-off energy is given."]}, "run_times": {"this_property": ["r²SCAN+SOC single point with band energies (12 atoms, 49 k-points, with a search for the band edges over many further k-points): 9 s on 16 vCPUs (Intel Xeon)."]}}